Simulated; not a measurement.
{"molecule": "Ge(NHMe)4", "what": "The cross section and rate for the ionisation of tetrakis(methylamino)germane by electrons, with its polarisability, in the gas", "formula": "C4H16GeN4", "ligands": {"NHMe": "methylamido"}, "about": "Each species is calculated as one molecule in vacuum, in its lowest form found. Molecules are chosen to fill series, and some have never been made.", "series": ["The ions of M(NHMe)4, in the gas", "The ions of GeX4, in the gas", "The ions of GeH₄₋ₙ(NHMe)ₙ, in the gas", "The ions of GeMe₄₋ₙ(NHMe)ₙ, in the gas", "The ions of GeCl₄₋ₙ(NHMe)ₙ, in the gas"], "method": {"structure": "The lowest form found of the neutral, a singlet, from starts that the learned potential OrbMol-v2 proposed. It was relaxed in ωB97X-D3(BJ), in PySCF.", "cross_section": "The binary-encounter-Bethe (BEB) model of Kim and Rudd (Phys. Rev. A 50, 3954), a formula with no fitted constant, on the binding and kinetic energies of Hartree–Fock orbitals from PySCF 2.15.1. Those are in def2-TZVP. The level with the largest share (99%) of the orbital that ωB97X-D3(BJ)'s ion lacks is moved to ωB97M-V's vertical ionisation energy, as is any that lies above that, and the others keep Hartree–Fock's energies, which are often too deep. The rates depend strongly on those levels, so they're rougher than the peak. It's the total over all the ions that a collision gives, but leaves out excitation followed by autoionisation. Orbitals of like energies are listed together. Atoms beyond Ne have that basis uncontracted, and SBKJC core potentials, after Huo and Kim (Chem. Phys. Lett. 319, 576). Ionisation from those cores is left out.", "on_G₀W₀'s_levels": "The same sum, on ωB97X-D3(BJ)'s orbitals in that basis, with their binding energies from PySCF's G₀W₀ (density-fitted, by analytic continuation), and with no level moved. Each estimates a band of the photoelectron spectrum, without spin–orbit coupling, though beyond about 20 eV a real band often breaks up into satellites. Levels that DFT puts deeper than 40 eV only keep DFT's energies, and are marked so. A level's make-up is Löwdin's, in the free atoms' orbitals.", "dipole_and_polarisability": "ωB97M-V without its VV10 term, in PySCF, with all electrons in x2c-TZVPPall and diffuse functions. The polarisability is the electronic part alone, from the dipole in small static fields."}, "checks_against_measurements": ["On 13 measured peak cross sections of main-group molecules (etchants, CO2 and halides of Si, Ga, Ge and Sn), BEB on Hartree–Fock's levels is off by a mean of 1.54 Å² (20.6%), and it misses the limits that were set beforehand (20% in values, 50% in their differences, and 85% of those with the right sign). Its mean signed error is -9.8%, and its largest is 3.71 Å². Its differences between related molecules are 38% off, and 10 of the 11 that are clearly not zero have the right sign. On those 13, BEB on G₀W₀'s levels is off by 22.7%, and misses the limits too. On 7 more (alcohols, oxides of nitrogen and C2H2), which are too few to judge, the two are off by 12.5% and 20.6%, or 16.1% and 19.5% with a rough value for SiMe4.", "The rates, and the cross sections away from the peak, aren't checked.", "On 240 measured photoelectron bands up to 20 eV, of 50 small closed-shell molecules with no metal (matched in order), G₀W₀ is off by a mean of 0.24 eV (1.6%) and at most 1.0 eV, which passes the limit of 3% that was set beforehand. On 58 measured first bands of closed shells, many with heavy atoms, G₀W₀ is off by a mean of 0.15 eV (1.3%) and at most 0.5 eV, which passes the limit of 3% that was set beforehand. Radicals' aren't checked.", "On 16 measured polarisabilities (of hydrides, halides, three metallocenes and OsO4), ωB97M-V is off by a mean of 0.31 Å³ (3.6%), which passes the limit of 6% that was set beforehand, as do its trends. It had no case like this one, so this counts as unchecked."], "vertical_ionisation_energy_eV": {"ωB97M-V": 8.27, "PBE0-D3(BJ)": 7.76, "r²SCAN-D4": 7.37, "B2GP-PLYP-D3(BJ)": 8.12}, "Hartree–Fock_orbitals_[binding_eV,kinetic_eV,electrons]": [[9.6, 43.0, 4, "moved to the ionisation energy"], [10.2, 41.3, 2], [11.1, 38.1, 2], [12.4, 38.3, 2], [13.1, 34.7, 4], [14.3, 28.6, 2], [14.6, 34.0, 2], [15.0, 35.5, 4], [15.6, 28.8, 6], [16.2, 27.7, 2], [16.6, 33.4, 4], [17.3, 31.5, 2], [17.7, 30.2, 2], [19.5, 28.1, 2], [23.9, 38.1, 6], [24.5, 34.9, 2], [31.0, 47.5, 6], [32.0, 43.1, 2], [305.9, 436.0, 8], [422.5, 601.9, 8]], "BEB_cross_section_Å²": {"10 eV": 0.6, "12 eV": 1.55, "15 eV": 3.49, "20 eV": 8.41, "30 eV": 16.0, "50 eV": 22.5, "70 eV": 24.0, "100 eV": 23.5, "200 eV": 18.7, "500 eV": 11.0, "1000 eV": 6.65}, "its_peak": {"eV": 76, "Å²": 24.0}, "BEB_rate_coefficient_for_Maxwellian_electrons_m³_per_s": {"kT = 2 eV": {"value": 8.4e-16, "with_the_methods'_highest_and_lowest_ionisation_energies": [8.4e-16, 1.4e-15]}, "kT = 3 eV": {"value": 5.6e-15, "with_the_methods'_highest_and_lowest_ionisation_energies": [5.6e-15, 7.5e-15]}, "kT = 5 eV": {"value": 3.2e-14, "with_the_methods'_highest_and_lowest_ionisation_energies": [3.2e-14, 3.8e-14]}, "kT = 10 eV": {"value": 1.6e-13, "with_the_methods'_highest_and_lowest_ionisation_energies": [1.6e-13, 1.8e-13]}}, "on_G₀W₀'s_levels": {"G₀W₀_levels_[binding_eV,kinetic_eV,electrons,make-up]": [[8.6, 44.3, 4, "84% N 2p"], [9.1, 42.5, 2, "79% N 2p"], [10.0, 39.1, 2, "67% N 2p"], [11.6, 39.0, 2, "47% N 2p, 22% H 1s"], [12.3, 35.5, 4, "34% N 2p, 30% H 1s"], [13.5, 29.0, 2, "46% C 2p, 39% H 1s"], [13.8, 35.9, 4, "42% C 2p, 30% N 2p"], [14.1, 33.2, 2, "44% C 2p, 28% N 2p"], [14.6, 29.5, 6, "50% C 2p, 27% H 1s"], [15.0, 28.3, 2, "45% C 2p, 25% N 2p"], [15.4, 34.6, 4, "38% N 2p, 34% C 2p"], [16.2, 31.4, 4, "42% N 2p, 28% C 2p"], [17.9, 28.9, 2, "52% N 2p"], [21.3, 39.3, 6, "35% H 1s, 31% C 2s"], [21.9, 35.2, 2, "35% C 2s, 29% H 1s"], [26.6, 48.3, 6, "49% N 2s"], [27.4, 43.0, 2, "50% N 2s"], [279.9, 435.6, 8, "99% C 1s", "DFT's"], [391.3, 601.4, 8, "100% N 1s", "DFT's"]], "BEB_cross_section_Å²": {"10 eV": 0.573, "12 eV": 1.75, "15 eV": 4.27, "20 eV": 10.1, "30 eV": 18.5, "50 eV": 25.3, "70 eV": 26.7, "100 eV": 25.9, "200 eV": 20.5, "500 eV": 11.9, "1000 eV": 7.22}, "its_peak": {"eV": 73, "Å²": 26.7}, "BEB_rate_coefficient_for_Maxwellian_electrons_m³_per_s": {"kT = 2 eV": 9.3e-16, "kT = 3 eV": 6.5e-15, "kT = 5 eV": 3.8e-14, "kT = 10 eV": 1.9e-13}, "agreement": "Its first level, at 8.51 eV, is 3% above ωB97M-V's vertical ionisation energy. Its peak is 11% above that on Hartree–Fock's levels, and its rate at kT = 3 eV is 16% above theirs."}, "in_ωB97M-V": {"dipole_moment_D": 0.24, "mean_polarisability_Å³": 16.9}, "atoms_in_ωB97X-D3(BJ)_Å": "Ge 0.000 0.000 0.000; C -1.564 2.372 -0.093; N -1.558 0.923 -0.256; H -1.027 2.637 0.831; H -2.595 2.752 0.007; H -1.079 2.920 -0.924; H -2.057 0.628 -1.085; C 1.473 0.306 -2.417; N 1.496 0.412 -0.965; H 0.948 1.141 -2.921; H 2.496 0.255 -2.826; H 0.958 -0.623 -2.704; H 1.979 1.235 -0.635; C 0.579 -2.754 -0.469; N -0.428 -1.702 -0.514; H 0.310 -3.587 -1.141; H 0.746 -3.174 0.541; H 1.541 -2.348 -0.816; H -1.332 -2.012 -0.188; C 1.654 -0.266 2.312; N 0.488 0.378 1.721; H 1.474 -1.307 2.642; H 2.022 0.304 3.182; H 2.468 -0.294 1.571; H -0.298 0.417 2.356", "run_times": ["ωB97X-D3(BJ) relaxations of a neutral species, with its vibrations, and its single points in four functionals and with spin–orbit coupling, and its ions at that structure, its Hartree–Fock orbitals and its dipole in small fields, in PySCF (25 atoms): 1,556 s on 8 vCPUs (AMD EPYC).", "ωB97X-D3(BJ) single points of a neutral and its cation, with the neutral's Hartree–Fock orbitals and G0W0 levels, in PySCF (25 atoms): 303 s on 8 vCPUs (AMD EPYC)."]}